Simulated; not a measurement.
{"formula": "Mg6Ir3Zn", "space_group": "C2/m", "property": "Bader charges", "method": {"name": "r²SCAN, with Bader's analysis of the density", "program": "our DFT code", "known_error": "In our tests on over 100 crystals, our DFT code's and VASP's mean charges of an element differed by 0.01 e in the median, and by about 0.3 e at most, in perchlorates, where our DFT code's match a calculation with all the electrons."}, "notes": ["Sites are numbered by element in the order of the structure's list, and are given only where an element's atoms differ by 0.05 e or more.", "A Bader charge is not an oxidation state: in a salt it's usually smaller, and in an alloy it also counts how the atoms share the space.", "Our own script averages the atoms' charges, and gives any maximum of the density on a bond between two like atoms of a non-metal or metalloid to those atoms.", "Electrons between the atoms, as in an electride, count as an atom's unless the density has a maximum there.", "The values leave out spin–orbit coupling."], "structure": {"cell": {"a": 10.099, "b": 4.461, "c": 8.659, "beta": 116.18}, "sites": [["Mg", "4i", 0.0447, 0, 0.7184], ["Mg", "4i", 0.2904, 0, 0.6165], ["Mg", "4i", 0.3512, 0, 0.004], ["Ir", "2a", 0, 0, 0], ["Ir", "4i", 0.2518, 0, 0.2497], ["Zn", "2d", 0, 0.5, 0.5]], "relaxed_in": "r²SCAN", "starting_structure": "a calculated one from the Alexandria database"}, "values": {"mean_charges_e": {"Mg": 1.55, "Ir": -2.79, "Zn": -0.91}, "charges_of_unlike_sites_e": {"Ir1": -2.29, "Ir2": -3.04}, "mean_basin_volumes_Å3": {"Mg": 6.4, "Ir": 37.3, "Zn": 24.4}}, "ground_state": {"method": "r²SCAN", "program": "our DFT code", "energy_above_hull_meV_per_atom": 84, "magnetic_order": "none"}, "run_times": {"this_property": ["Our DFT code, r²SCAN single point with Bader charges (10 atoms, 480 k-points): 10 s on 16 vCPUs (AMD EPYC)."]}}